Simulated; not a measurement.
{"formula": "ScSnTaO6", "space_group": "P4_2nm", "property": "surface energy and band edges", "of": {"face": "(1 0 2)", "terminations": ["O, with Sn at 0.41 Å beneath it as cut", "O, with Sc at 0.45 Å beneath it as cut"]}, "method": {"name": "r²SCAN on a slab, with HSE06 for the band edges that are marked so", "program": "dft", "known_error": "We haven't tested such a face's values against measurement."}, "notes": ["The cut isn't flat, but goes round some atoms.", "The slab's two sides differ, so its energy and stress are their means, and any pair of numbers is in the order of the terminations.", "The slab is bare and stoichiometric. A learned potential (PET-OMat) chose its cut and starting positions, from which r²SCAN relaxed it, with its middle held. A reconstruction may have been missed.", "The values leave out spin–orbit coupling.", "The remaining notes are on the crystal's structure and ground state.", "In a wide-gap oxide of Ti, V, Nb, Ta, Mo or W, the gap in r²SCAN is typically 0 to 15% below the measured edge of absorption, by our tests."], "values": {"mean_surface_energy_J_per_m2": 1.55, "ionisation_energy_eV": null, "electron_affinity_eV": null, "mean_tensile_surface_stress_averaged_over_directions_N_per_m": 0.0, "outer_atoms_move_out_from_slab_middle_A": [{"O": 0.07}, {"O": -0.01}]}, "structure": {"cell": {"a": 4.769, "c": 9.457}, "sites": [["Sc", "2a", 0, 0, 0], ["Sn", "2a", 0, 0, 0.3318], ["Ta", "2a", 0, 0, 0.6678], ["O", "4c", 0.1896, 0.1896, 0.5038], ["O", "4c", 0.1945, 0.1945, 0.8228], ["O", "4c", 0.2036, 0.2036, 0.1693]], "relaxed_in": "r²SCAN", "starting_structure": "a calculated one from the Alexandria database", "slab": {"atoms": 108, "thickness_A": 20.1, "surface_cell": {"a": 4.77, "b": 13.43, "gamma": 90.0}}}, "ground_state": {"method": "r²SCAN", "program": "dft", "energy_above_hull_meV_per_atom": 36, "magnetic_order": "none"}, "notes_on_the_results": {"notes": ["Once relaxed, the slab seems to have an electric field inside, which tilts its levels from one face to the other. So its levels are unreliable, and aren't given as values.", "The cut breaks 6.2 Sc–O (2.09 to 2.13 Å), 6.2 Sn–O (2.06 to 2.07 Å) and 3.1 Ta–O (1.97 to 2.01 Å) bonds per nm², for the two new faces together."]}, "run_times": {"this_property": ["The learned potential PET-OMat, first guess at the structure, which DFT may not use (18 atoms): 10 s on 4 vCPUs (Intel Xeon).", "The learned potential PET-OMat, screening and relaxations of candidate slabs, 4 runs (at most 128 atoms): from 2.4 min (1 face) to 5.9 min (13 faces) on 16 vCPUs (AMD EPYC), summing to 14 min.", "r²SCAN relaxation in a fixed cell, 6 runs (cell with vacuum): from 22 s (54 atoms, 8 k-points, 6 steps) to 94 s (108 atoms, 8 k-points, 7 steps) on 16 vCPUs (AMD EPYC), summing to 5.2 min.", "r²SCAN single point, 13 runs: from 15 s (72 atoms, 3 k-points, cell with vacuum) to 6.0 min (108 atoms, 60 k-points, cell with vacuum) on 16 vCPUs, summing to 17 min.", "r²SCAN single point, 6 runs: from 10 s (18 atoms, 60 k-points) to 39 s (72 atoms, 4 k-points, cell with vacuum) on 4 vCPUs (AMD EPYC), summing to 2.0 min.", "r²SCAN single point with band energies, 3 runs (cell with vacuum): from 84 s (108 atoms, 9 k-points, bands at 14 k-points) to 3.2 min (108 atoms, 10 k-points, bands at 22 k-points) on 16 vCPUs (AMD EPYC), summing to 6.2 min.", "r²SCAN single point with band energies, 2 runs (18 atoms, bands at 1 k-point): 7 s (32 k-points) and 10 s (75 k-points) on 4 vCPUs (AMD EPYC).", "HSE06 single point (18 atoms, 32 k-points): 19 s on 16 vCPUs (AMD EPYC).", "HSE06 single point, 3 runs (cell with vacuum): from 70 s (72 atoms, 4 k-points) to 2.9 min (54 atoms, 6 k-points) on 16 vCPUs, summing to 5.5 min.", "Together these used 13 vCPU-hours.", "These runs were for 4 cuts of its faces together."]}}